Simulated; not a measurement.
{"formula": "Ac2CuRuO6", "space_group": "I4/m", "property": "relaxed structure and formation energy", "method": {"name": "r²SCAN", "program": "dft", "known_error": "On oxides and halides in our tests, it missed measured formation enthalpies by 0.07 eV per atom and volumes by 1% on average."}, "notes": ["A learned potential took the relaxation's first steps, and DFT finished it. No distortion of lower symmetry was looked for, except any that an order of spins or orbitals brings, so the crystal may be unstable against one.", "The values with spin–orbit coupling rest on a further run, with no atom moved and the spins started along c. All the others leave it out.", "The hull is built from a list of measured and predicted phases of these elements, in the same method. Most of those were relaxed by a learned potential and then loosely by DFT, which in a few left the potential's cell as it was.", "In our tests the cohesive energies of 22 transition metals missed by 0.4 eV per atom on average, and a compound carries its elements' errors in proportion.", "A label such as O1 counts that element's sites, in the structure's order.", "The formation energy is relative to fcc Cu, fcc Ac, hcp Ru and O₂ molecules.", "Our list of phases has no other structure of this formula, so none was compared.", "r²SCAN binds monovalent Cu in oxides too weakly against divalent Cu and the metal, by about 0.1 eV for each Cu atom in our test against measurement. So it makes Cu₂O unstable against CuO and Cu, though the real one is stable.", "Actinium has no stable isotope, so this crystal is radioactive.", "Without a U, r²SCAN can turn an insulating oxide or halide with moments into a metal.", "The magnetic orders were compared without spin–orbit coupling, which is strong on Ru, and can change which is lowest.", "r²SCAN can give a metal moments that are too large, or that the real one lacks, and can choose the wrong order."], "caution": "Some of these results are doubtful; see the notes after them.", "values": {"formation_energy_eV_per_atom": -2.39, "energy_above_hull_meV_per_atom": 0, "cohesive_energy_eV_per_atom": 5.82, "band_gap_eV": 0.0, "states_at_fermi_level_per_eV_per_atom": 0.18, "unenhanced_sommerfeld_coefficient_mJ_per_K2_per_mol_of_atoms": 0.42, "density_g_per_cm3": 9.18, "volume_Å3_per_atom": 12.93, "magnetic_order": "ferromagnetic", "kind_of_order_is_decided_in_this_method": false, "net_moment_μB_per_formula_unit": 3.0, "formation_energy_with_spin_orbit_eV_per_atom": -2.386, "band_gap_with_spin_orbit_eV": 0.0, "states_at_fermi_level_with_spin_orbit_per_eV_per_atom": 0.18, "dimensions_of_bonding": 3, "is_polar": false, "nearest_neighbours_Å": {"Ru–O": 1.95, "Cu–O": 2.03, "Ac–O": 2.59}, "neighbours": {"Cu": "6 O (4 at 2.03 and 2 at 2.19 Å) [CuO₆ octahedron]", "Ac": "12 O (4 at 2.59, 4 at 2.80 and 4 at 3.16 Å) [distorted AcO₁₂ cuboctahedron]", "Ru": "6 O (2 at 1.95 and 4 at 2.01 Å) [RuO₆ octahedron]", "O1": "1 Ru at 1.95 Å, 1 Cu at 2.19 Å (Ru–O–Cu 180°) and 4 Ac at 2.80 Å", "O2": "1 Ru at 2.01 Å, 1 Cu at 2.03 Å (Ru–O–Cu 156°) and 4 Ac (2 at 2.59 and 2 at 3.16 Å)"}, "shortest_distances_of_other_pairs_Å": {"Cu–Ac": 3.48, "Ac–Ru": 3.48, "Cu–Ru": 3.95, "Ac–Ac": 3.95}, "lowest_mixture_of_other_formulas": [{"formula": "Ac5Ru2O12", "space_group": "C2/m", "share_of_atoms": 0.691, "formation_energy_eV_per_atom": -2.871, "structure_is_by_analogy": true}, {"formula": "CuO", "space_group": "C2/c", "share_of_atoms": 0.154, "formation_energy_eV_per_atom": -0.771, "structure_is_from": "the Materials Project"}, {"formula": "Ac4Ru6O19", "space_group": "I23", "share_of_atoms": 0.132, "formation_energy_eV_per_atom": -2.134, "structure_is_by_analogy": true}, {"formula": "Cu", "share_of_atoms": 0.023}], "energy_above_that_mixture_meV_per_atom": -6}, "structure": {"cell": {"a": 5.589, "c": 8.277}, "sites": [["Cu", "2a", 0, 0, 0], ["Ac", "4d", 0, 0.5, 0.25], ["Ru", "2b", 0, 0, 0.5], ["O", "4e", 0, 0, 0.2644], ["O", "8h", 0.199, 0.3041, 0]], "relaxed_in": "r²SCAN", "before_relaxation": {"source": "a calculated one from the Open Quantum Materials Database", "space_group": "I4/m", "cell": {"a": 5.526, "c": 8.364}, "sites": [["Cu", "2a", 0, 0, 0], ["Ac", "4d", 0, 0.5, 0.25], ["Ru", "2b", 0, 0, 0.5], ["O", "4e", 0, 0, 0.2624], ["O", "8h", 0.193, 0.3071, 0]]}}, "notes_on_the_results": {"notes": ["The states at the Fermi level are averaged over about 0.1 eV. Its bands overlap so little that this average may be what gives it most of them, so they and the Sommerfeld coefficient are only rough.", "Through its 6 O, Cu shares faces with 8 Ac, and corners with 6 Ru. Through its 12 O, Ac shares faces with 4 Cu, 6 Ac and 4 Ru, and corners with 12 Ac. Through its 6 O, Ru shares faces with 8 Ac, and corners with 6 Cu.", "The magnetic order is undecided, since the lowest states are too close to rank with confidence.", "The Cu and Ru ions lie on a symmetry axis and, by a rough count from the net moment, may have their d level partly filled, and no run started from a Jahn–Teller distortion that alternates from ion to ion. So r²SCAN could have missed a gap that needs such a distortion, or an order of the orbitals or charges.", "It has no gap, as the valence and conduction bands overlap, by at least 0.03 eV.", "With spin–orbit coupling it has no gap, as the valence and conduction bands, of both spins together, overlap by at least 0.03 eV. Without it there is none, as they overlap by at least 0.03 eV. The two overlaps come from different k-points, so a change in them needn't all be the coupling's."]}, "run_times": {"relaxation_and_ground_state": ["The learned potential PET-MAD, first guess at the structure, which DFT may not use (10 atoms): 12 s on 4 vCPUs (AMD EPYC).", "r²SCAN single point, 8 runs: from 17 s (10 atoms, 144 k-points, light settings) to 2.6 min (20 atoms, 72 k-points, spin-polarised, light settings) on 4 vCPUs (Intel Xeon), summing to 7.9 min.", "r²SCAN single point, 7 runs (spin-polarised): from 22 s (20 atoms, 72 k-points, light settings) to 1.7 min (40 atoms, 64 k-points, light settings) on 16 vCPUs (Intel Xeon), summing to 6.7 min.", "r²SCAN relaxation, 4 runs (spin-polarised): from 2.2 min (10 atoms, 300 k-points, 8 steps) to 73 min (20 atoms, 168 k-points, 29 steps) on 16 vCPUs (Intel Xeon), summing to 95 min.", "r²SCAN relaxation, unconverged (20 atoms, 75 k-points, spin-polarised, 30 steps): 27 min on 16 vCPUs (Intel Xeon).", "r²SCAN single point with band energies, 5 runs (10 atoms, 10×10×10 k-mesh, spin-polarised): from 39 s (bands at 35 k-points) to 1.9 min (bands at 786 k-points) on 16 vCPUs (Intel Xeon), summing to 5.7 min.", "r²SCAN single point with density of states (10 atoms, 6×6×6 k-mesh, 12×12×12 k-mesh for the density of states, spin-polarised): 42 s on 16 vCPUs (Intel Xeon).", "r²SCAN+SOC single point with density of states (10 atoms, 6×6×6 k-mesh, 12×12×12 k-mesh for the density of states): 3.8 min on 16 vCPUs (Intel Xeon).", "r²SCAN+SOC single point with band energies (10 atoms, 6×6×6 k-mesh, bands at 19 k-points): 72 s on 16 vCPUs (Intel Xeon).", "Together these used 38 vCPU-hours."]}}